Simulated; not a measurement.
{"material": "TiN(001) on In₂O₃(11−20) (corundum structure)", "family": "metal films on oxides and halides", "design": {"metal": "TiN(001)", "substrate": "rh-In2O3(11-20)"}, "interface": "TiN(001) on In₂O₃(11−20) (corundum structure)", "metal_structure": "rock salt", "model": "A clean film on a clean face, at 0 K. It is strained to a common cell with at least six of its atoms to a layer, and never to a smaller one or a multiple of that, even where the two lattices match, so it usually meets the face at many different sites. The work of adhesion is the work to part them, or twice the metal's surface energy if that is less. The contact angle follows from it by the Young–Dupré equation.", "method": "r²SCAN+rVV10 with PAW at 450 eV, in the DFT code. The learned potential PET-MAD searched for the face's reconstruction and the film's placing, and DFT relaxed the lowest that it found, with the ceramic's lower half held and the film's outer layers rigid. There is no dipole correction. Each material's crystal and surface energy, and an insulator's band edges, were calculated once beforehand, and aren't among this design's timed runs.", "check_against_measurements": {"summary": "The work of adhesion was compared with published wetting, mostly read at second hand (Harding 1970, Ogino 1973, Li 1992, Gladkikh 2015, and others). Nearly all is of liquid drops, whose works were divided by 0.78, the median ratio of the liquids' measured tensions to the calculated surface energies. On 46 pairs, changes were 0.73 J/m² off, against 0.84 for predicting none, but changes of substrate alone were no better than predicting none, and Fe, Co and Ni on silica came out about 1 J/m² too low. So the least change is supported only for a change of metal. A single contact angle, fitted to all pairs, does better, at 0.60. Pairs that reacted in the laboratory were left out, though some are allowed here, such as Ti on MgO. The angle was not scored, and the height and the barrier are unchecked. Three pairs that were found later, on Y₂O₃ and BaTiO₃, were missed by 0.4 to 0.6 J/m², and leave those figures nearly as they are. Only 16 of the listed crystals were compared, so the rest are unchecked, as are films of Sb, Bi and compounds.", "properties": {"work of adhesion": {"bar": "missed, with an error in a change of 0.73 J/m² where at most 0.45 was allowed, and 73% of signs right where 80% were needed", "least_change_taken_as_resolved": "0.8 J/m²"}}, "failed": {"a work of adhesion's change between two substrates": "an error in a change of 0.68 J/m², against a bar of 0.45 and 0.60 for predicting no change"}}, "warnings": ["A barrier below about 1 eV may be no barrier at all, since r²SCAN's Fermi level stops near its own conduction edge, which lies up to 0.8 eV below HSE06's.", "The film is perfectly ordered, and none of its elements is let gather at a face. Its contact angle is only formal."], "caution": "Some of these results are doubtful; see the notes after them.", "work_of_adhesion_J_per_m2": 2.08, "work_to_part_J_per_m2": 2.08, "work_to_part_before_sides_relax_J_per_m2": 3.84, "work_to_part_by_PET_MAD_J_per_m2": 1.52, "given_back_as_sides_relax_J_per_m2": {"film": 0.51, "ceramic": 1.26}, "contact_angle_degrees": 80, "metal_surface_energy_J_per_m2": 1.78, "ceramic_surface_energy_mean_of_both_faces_J_per_m2": 1.7, "first_layer_above_highest_ceramic_atom_angstrom": 1.87, "first_layer_to_nearest_ceramic_atom": {"N–O": {"least_angstrom": 2.66, "mean_angstrom": 2.88, "film_atoms": 15, "film_atoms_near_the_least": 13, "near_means_within_angstrom": 0.35}, "N–In": {"least_angstrom": 2.79, "mean_angstrom": 3.21, "film_atoms": 15, "film_atoms_near_the_least": 5, "near_means_within_angstrom": 0.35}, "Ti–O": {"least_angstrom": 1.85, "mean_angstrom": 2.49, "film_atoms": 15, "film_atoms_near_the_least": 9, "near_means_within_angstrom": 0.35}, "Ti–In": {"least_angstrom": 3.01, "mean_angstrom": 3.39, "film_atoms": 15, "film_atoms_near_the_least": 4, "near_means_within_angstrom": 0.35}}, "in_the_top_angstrom_of_a_cell_of_the_bare_face": "3 O and 4 In", "area_angstrom2": 137.9, "film_principal_strains": [0.0623, -0.0303], "angle_as_laid_between_film_shortest_in_plane_bond_and_face_shortest_repeat_degrees": 14.3, "k_mesh": [3, 2, 1], "electron_barrier_with_HSE06_edges_eV": -0.68, "ceramic_HSE06_gap_on_its_mesh_eV": 2.8, "barrier_range_over_the_middle_atoms_eV": 1.05, "barrier_definition": "The bulk's HSE06 conduction edge, lined up on the electrostatic potential at the slab's middle atoms, less the slab's r²SCAN+rVV10 Fermi level. The range is the span of those atoms' line-ups. That span is between single sites of a thin, relaxed slab, and isn't the mean's error. In 173 test designs the innermost atoms alone moved the mean by at most about 0.25 eV.", "bulk_HSE06_and_r2SCAN_edges_seconds_on_16_CPUs": 55, "structure_relaxed_by_PET_MAD": {"cell_angstrom": [[-7.578, 5.765, 0.0], [-8.77, -11.529, 0.0], [0.0, 0.0, 26.774]], "elements": ["O", "O", "O", "O", "O", "O", "O", "O", "O", "In", "In", "In", "In", "In", "In", "In", "In", "In", "In", "In", "In", "O", "O", "O", "O", "O", "O", "O", "O", "O", "O", "O", "O", "O", "O", "O", "O", "O", "O", "In", "In", "In", "In", "In", "In", "In", "In", "In", "In", "In", "In", "O", "O", "O", "O", "O", "O", "O", "O", "O", "O", "O", "O", "O", "O", "O", "O", "O", "O", "In", "In", "In", "In", "In", "In", "In", "In", "In", "In", "In", "In", "O", "O", "O", "O", "O", "O", "O", "O", "O", "Ti", "Ti", "Ti", "Ti", "Ti", "Ti", "Ti", "Ti", "Ti", "Ti", "Ti", "Ti", "Ti", "Ti", "Ti", "N", "N", "N", "N", "N", "N", "N", "N", "N", "N", "N", "N", "N", "N", "N", "Ti", "Ti", "Ti", "Ti", "Ti", "Ti", "Ti", "Ti", "Ti", "Ti", "Ti", "Ti", "Ti", "Ti", "Ti", "N", "N", "N", "N", "N", "N", "N", "N", "N", "N", "N", "N", "N", "N", "N", "Ti", "Ti", "Ti", "Ti", "Ti", "Ti", "Ti", "Ti", "Ti", "Ti", "Ti", "Ti", "Ti", "Ti", "Ti", "N", "N", "N", "N", "N", "N", "N", "N", "N", "N", "N", "N", "N", "N", "N", "Ti", "Ti", "Ti", "Ti", "Ti", "Ti", "Ti", "Ti", "Ti", "Ti", "Ti", "Ti", "Ti", "Ti", "Ti", "N", "N", "N", "N", "N", "N", "N", "N", "N", "N", "N", "N", "N", "N", "N"], "positions_angstrom": [[-11.429, -5.822, 5.5], [-3.057, -0.058, 5.5], [-11.032, -0.058, 5.5], [-13.062, -3.127, 5.596], [-4.689, 2.638, 5.596], [-5.086, -3.127, 5.596], [-8.126, -7.645, 5.654], [-7.332, 3.884, 5.654], [-7.729, -1.881, 5.654], [-11.336, -3.998, 6.477], [-2.963, 1.767, 6.477], [-3.36, -3.998, 6.477], [-9.262, -0.846, 6.415], [-9.659, -6.61, 6.415], [-1.286, -0.846, 6.415], [-12.759, -1.184, 6.22], [-13.156, -6.949, 6.22], [-4.784, -1.184, 6.22], [-7.486, -9.426, 6.447], [-6.691, 2.103, 6.447], [-7.089, -3.662, 6.447], [-11.034, -2.055, 7.247], [-11.431, -7.819, 7.247], [-3.059, -2.055, 7.247], [-9.149, -4.437, 6.888], [-9.546, -10.202, 6.888], [-8.752, 1.328, 6.888], [-14.225, -5.526, 7.271], [-5.852, 0.238, 7.271], [-6.25, -5.526, 7.271], [-6.567, -8.587, 8.182], [-5.773, 2.942, 8.182], [-6.17, -2.822, 8.182], [-8.871, -0.872, 8.562], [-9.268, -6.637, 8.562], [-0.895, -0.872, 8.562], [-11.483, -4.905, 8.458], [-3.111, 0.86, 8.458], [-11.086, 0.86, 8.458], [-7.32, -7.002, 9.194], [-6.526, 4.527, 9.194], [-6.923, -1.238, 9.194], [-13.413, -4.527, 9.194], [-5.04, 1.238, 9.194], [-5.437, -4.527, 9.194], [-9.425, -4.527, 9.194], [-9.822, -10.291, 9.194], [-9.028, 1.238, 9.194], [-10.911, -1.238, 9.194], [-11.308, -7.002, 9.194], [-2.935, -1.238, 9.194], [-15.48, -4.919, 9.85], [-7.052, 0.99, 9.876], [-7.496, -4.9, 9.89], [-5.261, -6.665, 10.088], [-13.238, -6.684, 10.024], [-4.848, -0.851, 9.976], [-10.183, -2.942, 10.331], [-10.509, -8.728, 10.414], [-9.76, 2.859, 10.283], [-10.451, -5.858, 11.026], [-2.075, -0.223, 11.173], [-9.92, -0.033, 10.817], [-13.422, -3.758, 11.164], [-4.735, 1.83, 11.408], [-5.201, -3.826, 11.15], [-7.536, -7.001, 11.769], [-6.883, 4.264, 11.488], [-7.193, -1.384, 11.277], [-11.628, -4.554, 12.256], [-2.594, 1.507, 12.133], [-3.421, -4.777, 12.25], [-9.134, -1.881, 11.803], [-9.555, -7.532, 12.042], [-8.922, 3.653, 12.031], [-12.912, -1.834, 12.093], [-13.532, -7.662, 11.932], [-5.059, -1.882, 11.818], [-15.184, -4.94, 11.913], [-6.797, 0.789, 11.927], [-7.053, -4.864, 11.952], [-10.709, -1.236, 12.994], [-11.547, -7.991, 12.867], [-3.38, -2.69, 12.895], [-8.181, -3.453, 12.916], [-9.118, -9.61, 12.794], [-8.491, 1.569, 12.843], [-13.626, -5.836, 12.95], [-5.59, -0.374, 13.114], [-5.373, -5.552, 13.004], [-9.662, -5.464, 15.094], [-7.924, -3.181, 14.865], [-6.12, -0.852, 14.946], [-4.415, 1.418, 15.1], [-11.446, -7.786, 14.925], [-7.143, -7.405, 15.087], [-5.383, -5.128, 14.953], [-3.599, -2.74, 14.943], [-1.85, -0.474, 15.123], [-8.899, -9.694, 14.898], [-12.174, -3.544, 15.044], [-10.434, -1.261, 14.892], [-8.633, 1.126, 14.883], [-6.906, 3.398, 15.108], [-13.91, -5.85, 14.941], [-10.048, -3.358, 15.022], [-8.264, -1.04, 14.882], [-6.535, 1.307, 15.006], [-4.803, 3.539, 14.931], [-11.762, -5.685, 14.987], [-7.519, -5.309, 14.97], [-5.752, -2.968, 14.9], [-3.929, -0.684, 15.06], [-2.283, 1.598, 14.902], [-9.277, -7.557, 14.872], [-5.006, -7.244, 15.036], [-3.22, -4.873, 14.904], [-1.453, -2.534, 14.982], [0.284, -0.278, 14.916], [-6.754, -9.49, 14.929], [-11.804, -5.685, 17.076], [-10.025, -3.331, 17.079], [-8.282, -1.044, 17.029], [-6.557, 1.241, 17.077], [-4.76, 3.576, 17.067], [-9.292, -7.61, 17.048], [-7.5, -5.258, 17.066], [-5.763, -2.976, 17.038], [-4.01, -0.694, 17.095], [-2.238, 1.66, 17.063], [-6.763, -9.525, 17.049], [-4.974, -7.203, 17.087], [-3.219, -4.892, 17.043], [-1.484, -2.605, 17.085], [0.3, -0.241, 17.06], [-9.651, -5.473, 17.051], [-7.894, -3.162, 17.017], [-6.142, -0.862, 17.034], [-4.392, 1.441, 17.059], [-11.41, -7.784, 17.034], [-7.134, -7.397, 17.05], [-5.365, -5.092, 17.038], [-3.613, -2.79, 17.038], [-1.85, -0.472, 17.072], [-8.886, -9.693, 17.022], [-12.177, -3.559, 17.055], [-10.42, -1.238, 17.035], [-8.67, 1.065, 17.011], [-6.912, 3.38, 17.064], [-13.924, -5.855, 17.044], [-9.649, -5.471, 19.161], [-7.895, -3.165, 19.161], [-6.141, -0.86, 19.161], [-4.387, 1.446, 19.161], [-11.403, -7.777, 19.161], [-7.123, -7.393, 19.161], [-5.369, -5.087, 19.161], [-3.615, -2.781, 19.161], [-1.861, -0.475, 19.161], [-8.877, -9.698, 19.161], [-12.175, -3.55, 19.161], [-10.421, -1.244, 19.161], [-8.667, 1.062, 19.161], [-6.913, 3.368, 19.161], [-13.929, -5.855, 19.161], [-10.035, -3.358, 19.161], [-8.281, -1.052, 19.161], [-6.527, 1.254, 19.161], [-4.773, 3.56, 19.161], [-11.789, -5.663, 19.161], [-7.509, -5.279, 19.161], [-5.755, -2.973, 19.161], [-4.001, -0.667, 19.161], [-2.247, 1.638, 19.161], [-9.263, -7.585, 19.161], [-4.983, -7.2, 19.161], [-3.229, -4.895, 19.161], [-1.475, -2.589, 19.161], [0.279, -0.283, 19.161], [-6.737, -9.506, 19.161], [-11.789, -5.663, 21.274], [-10.035, -3.357, 21.274], [-8.281, -1.052, 21.274], [-6.527, 1.254, 21.274], [-4.773, 3.56, 21.274], [-9.263, -7.585, 21.274], [-7.509, -5.279, 21.274], [-5.755, -2.973, 21.274], [-4.001, -0.667, 21.274], [-2.247, 1.638, 21.274], [-6.737, -9.506, 21.274], [-4.983, -7.2, 21.274], [-3.229, -4.895, 21.274], [-1.475, -2.589, 21.274], [0.279, -0.283, 21.274], [-9.649, -5.471, 21.274], [-7.895, -3.165, 21.274], [-6.141, -0.86, 21.274], [-4.387, 1.446, 21.274], [-11.403, -7.777, 21.274], [-7.123, -7.393, 21.274], [-5.369, -5.087, 21.274], [-3.615, -2.781, 21.274], [-1.861, -0.475, 21.274], [-8.877, -9.698, 21.274], [-12.175, -3.55, 21.274], [-10.421, -1.244, 21.274], [-8.667, 1.062, 21.274], [-6.913, 3.368, 21.274], [-13.929, -5.855, 21.274]]}, "structure_relaxed_by_DFT": {"cell_angstrom": [[-7.578, 5.765, 0.0], [-8.77, -11.529, 0.0], [0.0, 0.0, 26.774]], "elements": ["O", "O", "O", "O", "O", "O", "O", "O", "O", "In", "In", "In", "In", "In", "In", "In", "In", "In", "In", "In", "In", "O", "O", "O", "O", "O", "O", "O", "O", "O", "O", "O", "O", "O", "O", "O", "O", "O", "O", "In", "In", "In", "In", "In", "In", "In", "In", "In", "In", "In", "In", "O", "O", "O", "O", "O", "O", "O", "O", "O", "O", "O", "O", "O", "O", "O", "O", "O", "O", "In", "In", "In", "In", "In", "In", "In", "In", "In", "In", "In", "In", "O", "O", "O", "O", "O", "O", "O", "O", "O", "Ti", "Ti", "Ti", "Ti", "Ti", "Ti", "Ti", "Ti", "Ti", "Ti", "Ti", "Ti", "Ti", "Ti", "Ti", "N", "N", "N", "N", "N", "N", "N", "N", "N", "N", "N", "N", "N", "N", "N", "Ti", "Ti", "Ti", "Ti", "Ti", "Ti", "Ti", "Ti", "Ti", "Ti", "Ti", "Ti", "Ti", "Ti", "Ti", "N", "N", "N", "N", "N", "N", "N", "N", "N", "N", "N", "N", "N", "N", "N", "Ti", "Ti", "Ti", "Ti", "Ti", "Ti", "Ti", "Ti", "Ti", "Ti", "Ti", "Ti", "Ti", "Ti", "Ti", "N", "N", "N", "N", "N", "N", "N", "N", "N", "N", "N", "N", "N", "N", "N", "Ti", "Ti", "Ti", "Ti", "Ti", "Ti", "Ti", "Ti", "Ti", "Ti", "Ti", "Ti", "Ti", "Ti", "Ti", "N", "N", "N", "N", "N", "N", "N", "N", "N", "N", "N", "N", "N", "N", "N"], "positions_angstrom": [[-11.429, -5.822, 5.5], [-3.057, -0.058, 5.5], [-11.032, -0.058, 5.5], [-13.062, -3.127, 5.596], [-4.689, 2.638, 5.596], [-5.086, -3.127, 5.596], [-8.126, -7.645, 5.654], [-7.332, 3.884, 5.654], [-7.729, -1.881, 5.654], [-11.336, -3.998, 6.477], [-2.963, 1.767, 6.477], [-3.36, -3.998, 6.477], [-9.262, -0.846, 6.415], [-9.659, -6.61, 6.415], [-1.286, -0.846, 6.415], [-12.759, -1.184, 6.22], [-13.156, -6.949, 6.22], [-4.784, -1.184, 6.22], [-7.486, -9.426, 6.447], [-6.691, 2.103, 6.447], [-7.089, -3.662, 6.447], [-11.034, -2.055, 7.247], [-11.431, -7.819, 7.247], [-3.059, -2.055, 7.247], [-9.149, -4.437, 6.888], [-9.546, -10.202, 6.888], [-8.752, 1.328, 6.888], [-14.225, -5.526, 7.271], [-5.852, 0.238, 7.271], [-6.25, -5.526, 7.271], [-6.567, -8.587, 8.182], [-5.773, 2.942, 8.182], [-6.17, -2.822, 8.182], [-8.871, -0.872, 8.562], [-9.268, -6.637, 8.562], [-0.895, -0.872, 8.562], [-11.483, -4.905, 8.458], [-3.111, 0.86, 8.458], [-11.086, 0.86, 8.458], [-7.32, -7.002, 9.194], [-6.526, 4.527, 9.194], [-6.923, -1.238, 9.194], [-13.413, -4.527, 9.194], [-5.04, 1.238, 9.194], [-5.437, -4.527, 9.194], [-9.425, -4.527, 9.194], [-9.822, -10.291, 9.194], [-9.028, 1.238, 9.194], [-10.911, -1.238, 9.194], [-11.308, -7.002, 9.194], [-2.935, -1.238, 9.194], [-15.456, -4.876, 9.83], [-7.069, 0.928, 9.858], [-7.487, -4.856, 9.881], [-5.269, -6.687, 10.083], [-13.215, -6.692, 10.004], [-4.843, -0.883, 10.015], [-10.191, -2.956, 10.356], [-10.481, -8.657, 10.284], [-9.686, 2.891, 10.366], [-10.422, -5.886, 11.014], [-2.023, -0.008, 10.886], [-9.925, -0.069, 10.801], [-13.3, -3.894, 11.193], [-4.899, 1.823, 11.35], [-5.177, -3.891, 11.15], [-7.601, -7.031, 11.621], [-6.76, 4.322, 11.4], [-7.189, -1.439, 11.269], [-11.487, -4.586, 12.28], [-3.023, 1.052, 12.384], [-3.356, -4.804, 12.261], [-9.112, -1.908, 11.815], [-9.604, -7.697, 11.942], [-8.87, 4.013, 12.052], [-13.058, -1.91, 12.096], [-13.424, -7.688, 11.9], [-5.104, -1.961, 11.84], [-15.121, -5.009, 11.89], [-6.827, 0.771, 11.929], [-7.035, -4.921, 11.945], [-10.566, -1.213, 13.095], [-11.497, -8.039, 12.942], [-3.51, -2.811, 13.016], [-8.088, -3.46, 12.978], [-8.872, -9.584, 12.924], [-8.569, 1.196, 12.992], [-13.629, -5.924, 13.041], [-5.652, -0.456, 13.158], [-5.346, -5.525, 13.08], [-9.605, -5.506, 15.132], [-7.859, -3.207, 14.88], [-6.077, -0.912, 14.972], [-4.328, 1.36, 15.087], [-11.365, -7.838, 14.914], [-7.06, -7.463, 15.122], [-5.32, -5.178, 14.977], [-3.552, -2.791, 14.944], [-1.777, -0.528, 15.029], [-8.832, -9.726, 14.878], [-12.11, -3.565, 15.043], [-10.377, -1.297, 14.938], [-8.586, 1.066, 14.874], [-6.852, 3.354, 15.136], [-13.833, -5.889, 14.961], [-9.983, -3.386, 15.096], [-8.189, -1.112, 15.017], [-6.488, 1.263, 15.072], [-4.732, 3.49, 15.023], [-11.708, -5.738, 15.087], [-7.462, -5.348, 15.052], [-5.721, -3.0, 15.017], [-3.88, -0.745, 15.125], [-2.144, 1.601, 15.093], [-9.207, -7.596, 14.981], [-4.917, -7.257, 15.131], [-3.175, -4.922, 15.047], [-1.408, -2.635, 15.094], [0.352, -0.318, 15.02], [-6.664, -9.548, 15.037], [-11.745, -5.722, 17.127], [-9.963, -3.367, 17.139], [-8.217, -1.101, 17.114], [-6.495, 1.192, 17.134], [-4.678, 3.52, 17.122], [-9.228, -7.661, 17.119], [-7.434, -5.295, 17.131], [-5.704, -3.014, 17.112], [-3.922, -0.735, 17.141], [-2.16, 1.604, 17.116], [-6.679, -9.576, 17.125], [-4.898, -7.238, 17.144], [-3.155, -4.934, 17.118], [-1.434, -2.642, 17.137], [0.348, -0.276, 17.123], [-9.586, -5.516, 17.088], [-7.831, -3.208, 17.07], [-6.075, -0.902, 17.08], [-4.322, 1.396, 17.082], [-11.341, -7.826, 17.079], [-7.064, -7.44, 17.086], [-5.306, -5.129, 17.092], [-3.555, -2.83, 17.088], [-1.783, -0.522, 17.079], [-8.808, -9.736, 17.073], [-12.111, -3.596, 17.087], [-10.355, -1.279, 17.096], [-8.606, 1.016, 17.082], [-6.848, 3.334, 17.09], [-13.862, -5.903, 17.091], [-9.583, -5.515, 19.212], [-7.829, -3.21, 19.212], [-6.075, -0.904, 19.212], [-4.321, 1.402, 19.212], [-11.337, -7.821, 19.212], [-7.057, -7.437, 19.212], [-5.303, -5.131, 19.212], [-3.549, -2.825, 19.212], [-1.795, -0.52, 19.212], [-8.811, -9.743, 19.212], [-12.109, -3.594, 19.212], [-10.355, -1.288, 19.212], [-8.601, 1.018, 19.212], [-6.847, 3.324, 19.212], [-13.863, -5.9, 19.212], [-9.969, -3.402, 19.212], [-8.215, -1.096, 19.212], [-6.461, 1.21, 19.212], [-4.707, 3.516, 19.212], [-11.723, -5.708, 19.212], [-7.443, -5.323, 19.212], [-5.689, -3.017, 19.212], [-3.935, -0.712, 19.212], [-2.181, 1.594, 19.212], [-9.197, -7.629, 19.212], [-4.917, -7.245, 19.212], [-3.163, -4.939, 19.212], [-1.409, -2.633, 19.212], [0.345, -0.327, 19.212], [-6.671, -9.551, 19.212], [-11.723, -5.708, 21.324], [-9.969, -3.402, 21.324], [-8.215, -1.096, 21.324], [-6.461, 1.21, 21.324], [-4.707, 3.516, 21.324], [-9.197, -7.629, 21.324], [-7.443, -5.323, 21.324], [-5.689, -3.017, 21.324], [-3.935, -0.712, 21.324], [-2.181, 1.594, 21.324], [-6.671, -9.551, 21.324], [-4.917, -7.245, 21.324], [-3.163, -4.939, 21.324], [-1.409, -2.633, 21.324], [0.345, -0.327, 21.324], [-9.583, -5.515, 21.324], [-7.829, -3.21, 21.324], [-6.075, -0.904, 21.324], [-4.321, 1.402, 21.324], [-11.337, -7.821, 21.324], [-7.057, -7.437, 21.324], [-5.303, -5.131, 21.324], [-3.549, -2.825, 21.324], [-1.795, -0.52, 21.324], [-8.811, -9.743, 21.324], [-12.109, -3.594, 21.324], [-10.355, -1.288, 21.324], [-8.601, 1.018, 21.324], [-6.847, 3.324, 21.324], [-13.863, -5.9, 21.324]]}, "notes_on_the_results": {"known_limit": "The size of a negative barrier is unsure. Such a value says only that this method finds no barrier, with r²SCAN+rVV10's Fermi level above even HSE06's bulk conduction edge. Electrons can then enter the ceramic and bend its bands over 1 to 3 nm, so the value depends on the depth at which it's read, which here is the middle of a thin slab. On TiO₂ and titanates, and less so on NaTaO₃ and WO₃, a negative value may come more from the line-up than from bending, as it depends on which atoms place the edge. Which atoms place the edge correctly wasn't established.", "warnings": ["The ceramic's top, from which the height is taken, is at its highest O, and 0.27 Å above the bare face's. Of the atoms in its outer 1 Å, 9 of 9 O have risen by 0.15 to 0.30 Å, 4 of 12 In have risen by 0.11 to 0.22 Å and 1 of 12 In has sunk by 0.12 Å. The rest have kept their heights within 0.1 Å.", "Relaxed from where they part, the two sides would give 2.20 J/m². The work to part is less, since a side lies lower when it's relaxed as it was first made."]}, "run_times": ["search of a film's placings with PET-MAD (210 atoms): 162 s on 16 vCPUs (Intel Xeon).", "r²SCAN+rVV10 relaxation of a slab, 5 runs (90 to 210 atoms): 70 to 1,474 s each on 16 vCPUs (AMD EPYC, Intel Xeon).", "r²SCAN+rVV10 levels of a slab (210 atoms): 143 s on 16 vCPUs (AMD EPYC)."]}